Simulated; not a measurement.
{"formula": "Ti3Ir2Zn3", "space_group": "P-62m", "property": "optical response and colour of a metal", "method": {"name": "r²SCAN", "program": "dft", "known_error": "In our tests on 21 metals, its reflectance near 633 nm missed the measured one by 4 percentage points in the median, but by 19 to 28 in copper, TiN and AuAl₂, and in an earlier test by 38 in VN."}, "notes": ["The spectrum is that of independent particles, without local fields or spin–orbit coupling. The free electrons' damping isn't calculated, but taken as 0.1 eV. The transitions between bands are smeared by 0.1 eV, and their lifetimes, which would smooth peaks and dips, are left out.", "A reflectance is a flat surface's at normal incidence, and the colour is that of its mirror reflection in daylight. They and ε are means over polarisations. The film is free-standing and has that mean ε, and the sunlight is AM1.5G. The sphere is far smaller than the wavelength, and a value for a range is a mean over photon energy.", "The lowest plasmon is taken as the first energy at which ε₁ rises through zero with an ε₂ under 2, or under 5 if that zero is sharp. The strongest peak of energy loss can lie far higher. Over 8 eV ε₁ often grazes zero, so the plasmon can be many eV wide, and another zero could have counted. Its energy hasn't been tested against measurement."], "structure": {"cell": {"a": 6.997, "c": 2.95}, "sites": [["Ti", "3f", 0.4135, 0, 0], ["Ir", "2d", "1/3", "2/3", 0.5], ["Zn", "3g", 0.7769, 0, 0.5]], "relaxed_in": "r²SCAN", "starting_structure": "a calculated one from the Alexandria database"}, "values": {"unscreened_plasma_energy_of_free_electrons_eV": 3.16, "least_unscreened_plasma_energy_over_polarisations_eV": 3.01, "polarisation_of_plasmon_and_onset": "along c", "lowest_plasmon_eV": 14.01, "interband_onset_eV": null, "reflectance_percent": {"450 nm": 53, "550 nm": 56, "633 nm": 58, "650 nm": 57}, "permittivity_at_633_nm": {"ε1": 1.4, "ε2": 27}, "interband_ε2": {"0.5 eV": 84, "0.75 eV": 62, "1 eV": 42, "1.25 eV": 31, "1.5 eV": 30, "2 eV": 26, "3 eV": 16, "5 eV": 13}, "colour_CIELAB": {"L*": 80, "a*": 1, "b*": 4, "C*": 4}, "sunlight_absorbed_by_an_opaque_piece_percent": 41, "daylight_through_a_10_nm_film_percent": 20, "width_of_hyperbolic_range_eV": 0.0, "absorption_of_a_small_sphere_in_water_um2_per_um3": {"400 to 700 nm": 13, "700 to 1350 nm": 4.5}, "mean_interband_ε2_from_800_to_2500_nm": 47}, "ground_state": {"method": "r²SCAN", "program": "dft", "energy_above_hull_meV_per_atom": 51, "magnetic_order": "none"}, "notes_on_the_results": {"notes": ["The free electrons' plasma energy is 3.16 eV (3.0 across c and 3.4 along c). The plasmon is given for light polarised along c, where the crystal conducts best. That polarisation's ε₁ first rises through zero at 0.39 eV, but with an ε₂ of 90 that is too damped to count as a plasmon. The lowest zero that is sharp, or has little loss, is the plasmon at 14.01 eV.", "For light polarised along c, the ε₂ of the transitions between bands is already over 1 at 0.3 eV, the lowest energy that is looked at, so no onset is given. A clear window, in which it stays under 1 just above the plasmon, is looked for only where the plasmon lies under 5 eV.", "At 633 nm, depending on the polarisation, it reflects 59% across c and 56% along c, a contrast of 3 points.", "The absorption of a small sphere of it in water has no strong, clear peak between 0.5 and 5 eV, but rises to 42 μm² per μm³ by 5 eV. The sphere's plasmon needs ε₁ near −3.5 and a small ε₂.", "From 3.61 eV to 4.53 eV, ε₁ is negative for one polarisation and positive for another, and that is the widest of several such stretches. But to count as hyperbolic it has to be larger in size than ε₂ in both, and no such range is 0.05 eV wide. Within that stretch it comes nearest at 4.32 eV, where ε is 1.7 + 14i across c and −7.0 + 14i along c."]}, "run_times": {"this_property": ["r²SCAN single point with independent-particle optics (8 atoms, 735 k-points, 118 bands, k·p interpolation between the k-points): 1.9 min on 4 vCPUs (AMD EPYC)."]}}